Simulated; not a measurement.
{"formula": "NaTlIBr", "space_group": "R3m", "property": "electric field gradients and quadrupole couplings", "method": {"name": "r²SCAN+rVV10", "program": "dft", "known_error": "In our tests on 74 crystals, 83 quadrupole couplings of various elements lay typically 10% from the measured ones, and within 25% four times in five, though small ones can be far off."}, "notes": ["The gradients are for atoms at rest. Vzz is the tensor's principal value of largest size. A coupling is the size of eQVzz/h, for the isotope's tabulated quadrupole moment Q (Stone, IAEA, INDC(NDS)-0833, 2021).", "Spin–orbit coupling is left out, which can move the gradients at and beside Tl and I. In our tests it moved some heavy elements' by next to nothing, and Bi's in Bi₂Se₃ by over half.", "We haven't compared a gradient at Tl with measurement, so the known error doesn't cover it.", "The remaining notes are on the crystal's structure and ground state.", "Without spin–orbit coupling, the gap in r²SCAN+rVV10 of a halide of Tl or Pb is typically about 10% too narrow.", "With spin–orbit coupling a gap in r²SCAN+rVV10 is usually too narrow, so it needn't be nearer the real one than the gap without."], "values": {"sites": {"Na": {"Vzz_1e21_V_per_m2": 0.118, "asymmetry": 0.0, "isotope": "23Na", "quadrupole_coupling_size_MHz": 0.297, "highest_NQR_line_MHz": 0.149}, "Tl": {"Vzz_1e21_V_per_m2": -6.87, "asymmetry": 0.0}, "I": {"Vzz_1e21_V_per_m2": 7.21, "asymmetry": 0.0, "isotope": "127I", "quadrupole_coupling_size_MHz": 120, "highest_NQR_line_MHz": 36.0}, "Br": {"Vzz_1e21_V_per_m2": 0.38, "asymmetry": 0.0, "Vzz_axis": "along c", "isotope": "79Br", "quadrupole_coupling_size_MHz": 2.87, "highest_NQR_line_MHz": 1.44}}}, "structure": {"cell": {"a": 4.407, "c": 24.01}, "sites": [["Na", "3a", 0, 0, 0], ["Tl", "3a", 0, 0, 0.1569], ["I", "3a", 0, 0, 0.5856], ["Br", "3a", 0, 0, 0.3978]], "relaxed_in": "r²SCAN+rVV10", "starting_structure": "a calculated one from the Alexandria database"}, "ground_state": {"method": "r²SCAN+rVV10", "program": "dft", "energy_above_hull_meV_per_atom": 68, "magnetic_order": "none"}, "notes_on_the_results": {"notes": ["By Löwdin's projections, Br's p orbital along the axis of Vzz holds 1.85 electrons, and the two across it 1.86 each on average. These counts move charge from anions to cations, so they compare only between sites with like neighbours, and to about 0.03 electron. In our tests an imbalance of under 0.2 electron followed the gradient poorly."]}, "run_times": {"this_property": ["r²SCAN+rVV10 single point with electric field gradients (4 atoms, 338 k-points): 14 s on 4 vCPUs (Intel Xeon).", "r²SCAN+rVV10 single point (4 atoms, 338 k-points): 20 s on 4 vCPUs (Intel Xeon).", "Together these used 2.3 vCPU-minutes."]}}